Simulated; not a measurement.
{"material": "amorphous SiO₂/largely crystalline HfO₂ with an oxide layer of 75% Yb and 25% Ti", "family": "dipole layers between amorphous silica and largely crystalline hafnia", "design": {"dopant": "Ti", "codopant": "Yb", "share": 75}, "added_cations_1e14_per_cm2": {"Ti": 1.81, "Yb": 5.44}, "method": "Learned potentials made this structure. NEP89 quenched the two films, and PET-MAD relaxed them, and then, with every mass set to 25 u, melted the middle of the stack at 5000 K, held it at 3200 K for 4.5 ps, cooled it to 1400 K in 9 ps and then to 100 K, and relaxed it. r²SCAN in VASP at 420 eV (PAW, Γ point, dipole correction) then relaxed it for up to 12 steps, towards 0.12 eV/Å. Atoms tagged 0 stayed where the potentials put them, and those tagged 2 moved as one body. A threshold shift is the vacuum step of a blank, which is the same stack with a layer of HfO₂, less this stack's. The learned potential is poor for open 4f shells, so it melted Lu in place of Yb, and only the DFT relaxation tells the two apart. There Yb is trivalent, with its 4f electrons held in the core, so their levels are left out of the gap. Our DFT code has no PAW file of Eu, Gd or Yb with 4f in the core, so VASP calculated these cells. The undoped ones are our DFT code's.", "check_against_measurements": "This method missed its check: for six elements, differences between mean shifts were 0.32 V off, where 0.25 was allowed and predicting no change gives 0.44. That supports a large change's direction, and not its size. The other quantities are unchecked. Measured with Ti alone, in other stacks: about +0.25 V for 1 nm of its oxide (Maeng et al., Applied Physics Letters 96, 082905, 2010). No measured shift was compared for Yb.", "limits": "There is no silicon channel, gate metal or fixed charge, and the layer was put at the interface by hand. The potentials have no explicit long-range electrostatics. PET-MAD's energies favour large dipoles more than r²SCAN's do, so it probably exaggerates differences between layers. The slab's free faces can set its gap. The melt's height is fixed by an assumed volume for each oxide, which the added thickness mostly repeats.", "note": "This is one small glass. Its step scatters from glass to glass by 0.6 to 1.2 V, depending on the layer, so only the mean of many is a prediction. A state's shares are of its weight inside VASP's PAW spheres, and another division would give other shares.", "zero_of_the_shifts": "The blank only adds HfO₂ to HfO₂, which should shift nothing, yet its vacuum step lies 0.26 ± 0.05 V from that of the stack with no layer, for an unknown cause. So the zero of these shifts is unsure by about that much, and those from the blank were mostly more negative than the measured ones. This layer's mean shift is negative from the blank and positive from the stack with no layer, so the calculation doesn't show which way it moves a threshold.", "threshold_shift_of_all_cells_V": {"mean": -0.137, "standard_error": 0.068, "cells": 126, "mean_from_the_stack_with_no_layer": 0.123}, "r2SCAN": {"vacuum_step_hafnia_less_silica_eV": -2.249, "slab_gap_eV": 2.958, "highest_filled_state_shares": {"Si": 0.01, "O": 0.91, "Hf": 0.01, "Ti": 0.01, "Yb": 0.07}, "lowest_empty_state_shares": {"Si": 0.0, "O": 0.11, "Hf": 0.05, "Ti": 0.82, "Yb": 0.01}, "threshold_shift_V": 0.876, "largest_force_left_eV_per_angstrom": 0.196, "dopants": {"Ti": {"effective_coordination_number": 4.98, "oxygen_bond_angstrom": 1.909, "share_of_its_oxygens_on_Si": 0.55, "share_of_its_oxygens_on_Hf": 0.73}, "Yb": {"effective_coordination_number": 4.75, "oxygen_bond_angstrom": 2.164, "share_of_its_oxygens_on_Si": 0.62, "share_of_its_oxygens_on_Hf": 0.43}}, "Si_O_Si_bridges": 38, "oxygens_on_one_Si": 21, "O_O_bonds": 0}, "structure_from_the_learned_potentials": {"cell_angstrom": [10.5, 10.5, 29.0], "elements": "Si Si Si O Si O Si O O O O Si Si Si Si O O Si O Si Si O O Si O Si O O Si O O Si O Si O Si Si O Si Si Si O O O O O O O O Si O O O O Si O O O O O O O O O O O O O O O O O O Hf Hf O O O O O O O O O Hf O O O O O O O O Hf O O O Hf O Hf O O Hf O Hf Hf Hf O O O Hf O O Hf Hf O O Hf O O Hf Hf O O O Hf Hf O O Hf Hf O Hf O O O O Hf Hf O O Hf O O O O Ti Ti O O O O Yb Yb O Yb Yb O Yb Yb O O O O O", "tags": "101111000111011101011101101001101000010001110000010101001001000001010111211112112111222122212111221211221122222222112222112121111211212112121221111111111111111111111", "positions_angstrom": [[9.425, 5.745, 14.421], [4.583, 10.281, 6.107], [4.544, 5.959, 10.439], [1.313, 10.332, 11.818], [4.227, 2.049, 13.041], [6.641, 2.231, 10.902], [7.96, 3.932, 8.493], [3.571, 0.845, 5.349], [2.392, 4.998, 7.611], [2.824, 0.543, 9.676], [5.696, 6.776, 9.652], [3.433, 7.986, 12.29], [2.43, 1.911, 5.866], [1.966, 9.864, 10.436], [5.216, 2.852, 10.44], [0.816, 9.169, 9.451], [4.439, 0.126, 7.71], [4.98, 3.967, 16.717], [9.932, 1.533, 7.366], [8.797, 7.424, 12.098], [8.292, 2.366, 10.767], [9.525, 3.579, 18.106], [4.771, 2.489, 8.888], [5.644, 8.909, 18.693], [5.088, 4.45, 10.634], [3.667, 1.329, 8.512], [3.157, 6.131, 9.677], [2.744, 3.464, 5.438], [8.448, 7.494, 6.664], [4.297, 6.566, 11.95], [3.035, 8.668, 10.876], [3.612, 7.319, 6.394], [6.541, 7.369, 18.873], [7.721, 10.218, 5.926], [0.664, 5.128, 5.746], [2.115, 6.365, 8.443], [6.062, 6.389, 8.133], [9.205, 2.368, 12.031], [2.249, 4.91, 5.986], [8.604, 1.15, 8.219], [9.87, 1.815, 5.762], [0.019, 10.167, 18.192], [8.384, 3.836, 10.038], [9.633, 6.23, 12.852], [9.361, 3.34, 5.424], [0.924, 1.578, 5.297], [7.606, 2.42, 8.034], [9.434, 7.773, 7.942], [8.337, 8.736, 5.624], [10.317, 7.868, 9.304], [4.711, 6.505, 7.273], [4.13, 2.18, 11.448], [7.852, 10.403, 7.538], [2.718, 2.094, 13.677], [9.651, 4.77, 6.168], [9.295, 4.494, 7.741], [0.716, 6.525, 9.178], [6.132, 10.405, 5.58], [3.072, 6.178, 5.338], [7.244, 7.095, 12.032], [4.128, 8.732, 5.808], [7.008, 7.414, 7.358], [8.808, 6.131, 5.834], [6.715, 4.896, 8.122], [2.352, 7.602, 7.404], [7.818, 6.024, 14.789], [8.712, 0.802, 5.182], [9.414, 7.731, 10.623], [2.51, 1.845, 7.493], [8.811, 1.106, 9.814], [10.439, 6.646, 15.367], [9.104, 8.753, 13.03], [8.532, 1.7, 23.744], [0.387, 5.178, 18.434], [3.214, 0.011, 19.684], [1.408, 6.806, 17.726], [4.504, 3.809, 18.274], [8.501, 3.451, 21.79], [1.817, 5.253, 19.885], [5.607, 8.62, 17.07], [0.847, 8.686, 23.818], [4.623, 8.644, 20.042], [4.369, 5.202, 20.23], [8.77, 8.8, 16.394], [4.656, 5.189, 22.274], [8.535, 8.693, 23.754], [8.499, 10.44, 21.798], [10.184, 0.258, 14.44], [5.776, 3.442, 21.978], [3.286, 1.693, 23.756], [8.504, 6.951, 21.788], [5.98, 2.693, 16.454], [0.531, 6.945, 21.988], [0.203, 1.852, 17.953], [9.663, 5.23, 20.144], [6.756, 2.294, 19.318], [3.287, 8.684, 23.744], [7.245, 6.942, 23.37], [8.534, 1.076, 17.771], [9.912, 5.197, 22.275], [4.072, 6.726, 18.209], [5.877, 5.314, 16.852], [7.24, 3.446, 23.37], [3.252, 6.922, 21.796], [8.334, 6.81, 19.722], [8.931, 10.378, 19.504], [9.912, 8.692, 22.287], [3.246, 10.446, 21.799], [3.247, 3.433, 21.79], [3.285, 5.18, 23.75], [9.912, 1.694, 22.282], [0.845, 1.695, 23.812], [0.842, 5.195, 23.808], [7.243, 10.444, 23.378], [4.837, 9.341, 15.173], [1.384, 8.78, 15.688], [0.524, 3.444, 21.992], [1.996, 10.44, 23.388], [6.096, 8.69, 23.802], [0.525, 10.442, 22.004], [3.021, 3.4, 19.623], [2.809, 7.049, 19.663], [6.091, 5.193, 23.799], [9.68, 1.71, 20.098], [8.532, 5.201, 23.741], [6.526, 1.066, 17.799], [0.076, 8.386, 17.102], [4.162, 1.796, 20.246], [7.036, 9.824, 19.04], [1.995, 6.936, 23.381], [2.673, 2.023, 15.633], [9.255, 6.688, 17.952], [4.655, 1.694, 22.28], [9.447, 8.536, 20.112], [6.093, 1.699, 23.803], [6.66, 8.449, 14.698], [4.562, 8.761, 13.133], [4.663, 8.688, 22.277], [8.277, 3.411, 19.699], [5.771, 10.443, 21.994], [6.406, 0.31, 15.813], [1.996, 3.44, 23.379], [5.777, 6.939, 21.979], [3.573, 0.358, 15.919], [3.635, 3.815, 15.857], [4.221, 7.376, 15.209], [5.401, 5.643, 18.762], [6.26, 1.895, 14.683], [4.802, 10.466, 18.42], [2.157, 7.604, 13.228], [1.949, 1.454, 19.061], [5.249, 3.175, 13.694], [7.282, 7.258, 16.485], [9.965, 2.293, 13.897], [2.055, 8.857, 19.575], [5.964, 6.819, 13.56], [2.199, 6.887, 15.345], [0.774, 1.932, 16.071], [8.257, 9.966, 14.678], [0.644, 9.247, 13.451], [7.136, 5.082, 19.557], [1.581, 3.588, 18.034], [9.876, 4.223, 14.614], [5.064, 0.762, 13.67], [7.924, 1.698, 14.26]]}, "structure_after_r2SCAN": {"cell_angstrom": [10.5, 10.5, 29.0], "elements": "Si Si Si O Si O Si O O O O Si Si Si Si O O Si O Si Si O O Si O Si O O Si O O Si O Si O Si Si O Si Si Si O O O O O O O O Si O O O O Si O O O O O O O O O O O O O O O O O O Hf Hf O O O O O O O O O Hf O O O O O O O O Hf O O O Hf O Hf O O Hf O Hf Hf Hf O O O Hf O O Hf Hf O O Hf O O Hf Hf O O O Hf Hf O O Hf Hf O Hf O O O O Hf Hf O O Hf O O O O Ti Ti O O O O Yb Yb O Yb Yb O Yb Yb O O O O O", "tags": "101111000111011101011101101001101000010001110000010101001001000001010111211112112111222122212111221211221122222222112222112121111211212112121221111111111111111111111", "positions_angstrom": [[9.376, 6.078, 14.602], [4.583, 10.281, 6.107], [4.534, 6.03, 10.472], [1.276, 10.445, 11.781], [4.112, 2.269, 13.049], [6.586, 2.265, 10.916], [7.96, 3.932, 8.493], [3.571, 0.845, 5.349], [2.392, 4.998, 7.611], [2.823, 0.576, 9.681], [5.705, 6.8, 9.658], [3.395, 8.135, 12.311], [2.43, 1.911, 5.866], [1.924, 9.929, 10.412], [5.171, 2.901, 10.438], [0.796, 9.222, 9.419], [4.439, 0.126, 7.71], [4.809, 4.42, 16.756], [9.932, 1.533, 7.366], [8.792, 7.734, 12.144], [8.234, 2.366, 10.762], [9.324, 4.129, 18.136], [4.771, 2.489, 8.888], [5.493, 9.45, 18.735], [5.048, 4.504, 10.654], [3.667, 1.329, 8.512], [3.158, 6.173, 9.686], [2.744, 3.464, 5.438], [8.448, 7.494, 6.664], [4.288, 6.711, 11.976], [2.968, 8.726, 10.875], [3.612, 7.319, 6.394], [6.36, 7.902, 18.939], [7.721, 10.218, 5.926], [0.664, 5.128, 5.746], [2.115, 6.365, 8.443], [6.062, 6.389, 8.133], [9.127, 2.36, 12.043], [2.249, 4.91, 5.986], [8.604, 1.15, 8.219], [9.87, 1.815, 5.762], [-0.131, 10.684, 18.23], [8.366, 3.838, 10.043], [9.724, 6.778, 13.127], [9.361, 3.34, 5.424], [0.924, 1.578, 5.297], [7.606, 2.42, 8.034], [9.434, 7.773, 7.942], [8.337, 8.736, 5.624], [10.318, 7.904, 9.301], [4.711, 6.505, 7.273], [4.061, 2.268, 11.456], [7.852, 10.403, 7.538], [2.602, 2.372, 13.692], [9.651, 4.77, 6.168], [9.295, 4.494, 7.741], [0.722, 6.558, 9.199], [6.132, 10.405, 5.58], [3.072, 6.178, 5.338], [7.272, 7.255, 12.107], [4.128, 8.732, 5.808], [7.008, 7.414, 7.358], [8.808, 6.131, 5.834], [6.715, 4.896, 8.122], [2.352, 7.602, 7.404], [7.788, 6.463, 14.937], [8.712, 0.802, 5.182], [9.44, 7.817, 10.657], [2.51, 1.845, 7.493], [8.768, 1.106, 9.821], [10.434, 6.696, 15.732], [8.964, 9.178, 12.922], [8.298, 2.26, 23.763], [0.179, 5.738, 18.431], [3.053, 0.574, 19.699], [1.254, 7.414, 17.936], [4.278, 4.335, 18.3], [8.268, 4.011, 21.809], [1.604, 5.768, 19.904], [5.516, 9.161, 17.106], [0.614, 9.246, 23.836], [4.471, 9.217, 20.085], [4.146, 5.762, 20.251], [8.732, 9.237, 16.282], [4.423, 5.749, 22.293], [8.302, 9.253, 23.772], [8.265, 11.0, 21.817], [10.113, 0.568, 14.402], [5.542, 4.002, 21.996], [3.052, 2.253, 23.775], [8.271, 7.511, 21.807], [5.806, 3.143, 16.487], [0.298, 7.505, 22.007], [0.021, 2.404, 17.954], [9.46, 5.784, 20.165], [6.593, 2.83, 19.276], [3.054, 9.244, 23.763], [7.012, 7.502, 23.389], [8.416, 1.602, 17.808], [9.678, 5.757, 22.294], [3.904, 7.31, 18.242], [5.69, 5.783, 16.884], [7.007, 4.006, 23.389], [3.019, 7.482, 21.815], [8.14, 7.356, 19.773], [8.79, 10.926, 19.536], [9.678, 9.252, 22.306], [3.013, 11.006, 21.818], [3.014, 3.993, 21.809], [3.052, 5.74, 23.769], [9.679, 2.254, 22.301], [0.612, 2.255, 23.831], [0.609, 5.754, 23.827], [7.01, 11.004, 23.397], [4.753, 9.742, 15.189], [1.202, 9.116, 15.672], [0.29, 4.004, 22.01], [1.763, 11.0, 23.406], [5.863, 9.25, 23.821], [0.292, 11.002, 22.023], [2.784, 3.942, 19.636], [2.599, 7.58, 19.675], [5.857, 5.753, 23.818], [9.483, 2.274, 20.138], [8.299, 5.761, 23.76], [6.406, 1.542, 17.796], [-0.04, 8.92, 17.168], [3.947, 2.357, 20.281], [6.92, 10.345, 19.052], [1.762, 7.496, 23.4], [2.561, 2.402, 15.642], [9.07, 7.293, 18.02], [4.422, 2.254, 22.299], [9.25, 9.087, 20.171], [5.86, 2.259, 23.822], [6.56, 8.855, 14.731], [4.53, 8.966, 13.11], [4.43, 9.248, 22.296], [8.079, 3.955, 19.713], [5.538, 11.003, 22.012], [6.334, 0.748, 15.845], [1.762, 4.0, 23.398], [5.544, 7.498, 21.998], [3.463, 0.757, 15.952], [3.485, 4.229, 15.858], [4.088, 7.849, 15.335], [5.209, 6.17, 18.784], [6.166, 2.296, 14.726], [4.673, 11.016, 18.465], [2.131, 7.83, 13.306], [1.772, 2.008, 19.068], [5.092, 3.448, 13.666], [7.207, 7.766, 16.552], [9.938, 2.59, 13.865], [1.916, 9.423, 19.676], [5.937, 7.191, 13.591], [2.129, 7.262, 15.44], [0.667, 2.355, 16.103], [8.145, 10.387, 14.573], [0.537, 9.503, 13.442], [6.945, 5.63, 19.587], [1.359, 4.144, 18.051], [9.668, 4.514, 14.535], [4.978, 1.031, 13.74], [7.856, 2.133, 14.323]]}, "run_times": ["melt and quench of 2 cells with the learned potential PET-MAD, 64 runs (165 atoms): 2,220 to 6,643 s each on 4 vCPUs (AMD EPYC, Intel Xeon).", "r²SCAN relaxation in VASP, 127 runs (165 atoms): 1,233 to 15,288 s each on 16 vCPUs (AMD EPYC, Intel Xeon).", "HSE06 single point in VASP, 4 runs (165 atoms): 1,239 to 1,842 s each on 16 vCPUs (AMD EPYC, Intel Xeon)."]}